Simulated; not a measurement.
{"formula": "Li2ZnSnSe4", "space_group": "Pc", "property": "point defect", "of": {"defect": "Al on Zn's site"}, "method": {"name": "r²SCAN supercell at one k-point, searched from several starting structures in PBEsol, corrected for its size, and set against HSE06's band edges", "program": "VASP 6.6.1, with our DFT code for the band edges and the permittivity, and pydefect 0.10.1 for the correction"}, "notes": ["Charges from +1 to −3 were calculated, in a supercell of 48 atoms whose images lie 9.8 Å apart. There, at one mean-value k-point, away from Γ, VASP relaxed 22 defect structures with PBEsol, and then, with r²SCAN, the best at each charge that the defect held. A relaxation stops, often at its first step in the second functional, once it is predicted to gain under 4 meV more in the first or 8 meV in the second, and that gain is counted. One that runs out of steps may have up to 50 meV left. The size correction (after Kumagai and Oba) uses a static permittivity of 7.5 to 8.3 by axis.", "The remaining notes are on the crystal's structure and ground state.", "The gap in r²SCAN is typically 20 to 30% too narrow, by our tests."], "caution": "Some of these results are doubtful; see the notes after them.", "structure": {"cell": {"a": 6.732, "b": 7.068, "c": 10.738, "beta": 128.78}, "sites": [["Li", "2a", 0, 0.1598, 0], ["Li", "2a", 0.2534, 0.335, 0.755], ["Zn", "2a", 0.7475, 0.3249, 0.2509], ["Sn", "2a", 0.4995, 0.1729, 0.5028], ["Se", "2a", 0.1166, 0.1822, 0.4982], ["Se", "2a", 0.382, 0.3277, 0.2515], ["Se", "2a", 0.6275, 0.1673, 0.0086], ["Se", "2a", 0.8689, 0.3455, 0.7507]], "relaxed_in": "r²SCAN", "starting_structure": "a measured one from the Crystallography Open Database"}, "values": {"host_band_gap_eV": 2.57, "stable_charges": null, "transition_levels": [{"charges": "+1/0", "above_valence_band_eV": null, "below_conduction_band_eV": null}, {"charges": "0/-1", "above_valence_band_eV": null, "below_conduction_band_eV": null}], "formation_energy_with_fermi_level_at_valence_band_top_eV": {"+1": -1.15, "0": null, "-1": 2.98, "-2": 5.69, "-3": 8.56}, "formation_energy_with_fermi_level_in_mid_gap_eV": null, "growth_for_these_energies": {"favours_the_defect": "most", "chemical_potentials_from_elements_at_0_K_eV": {"Al": -2.05, "Zn": -1.25}, "in_equilibrium_with": ["solid Li₂SnSe₃ from the Materials Project", "solid SnSe from the Materials Project", "solid LiAlSe₂ from the Materials Project"]}, "unpaired_electrons": {"+1": 0, "0": 1, "-1": 0}}, "ground_state": {"method": "r²SCAN", "program": "our DFT code", "energy_above_hull_meV_per_atom": 0, "magnetic_order": "none"}, "notes_on_the_results": {"notes": ["Aligned by the mean electrostatic potential, HSE06's valence-band top lies 0.31 eV below r²SCAN's, and its conduction-band bottom 0.19 eV above r²SCAN's, whose gap is 2.07 eV with the supercell's settings. These values leave out spin–orbit coupling, which narrows the ground state's gap by 0.10 eV. Unless it is said below, a deep level stays put while those edges move, so its depth changes by that edge's shift.", "The charges' crossing (+1/−1) lies 2.06 eV above the valence-band top.", "At a charge of +1, it has 4 Se at 2.42 Å, where Zn had 4 Se at 2.46 Å. At a charge of −1, it has 4 Se at 2.35 to 2.44 Å, where Zn had 4 Se at 2.46 Å, and one Se atom has moved 1.0 Å towards the defect's site. At a charge of 0 the defect has the localised electron. 29% of its orbital is on one Sn, with 58% in all on four Se nearby. The Sn's 4 bonds to Se, of 2.52 to 2.60 Å, lengthen by between 0.12 and 0.22 Å.", "At a charge of −3 it or the atoms near it can rearrange, but the best such structure that was found misses being stable by 0.44 eV where it comes nearest: it has 4 Se at 2.28 to 2.46 Å, where Zn had 4 Se at 2.46 Å, and lies 0.5 Å off the site, and one Se atom has moved 1.0 Å off its site.", "The following capture's numbers are only for information, and aren't settled, since the energy of one of its two charges isn't. At a charge of 0 the defect can capture a hole from the valence-band top, which frees 1.87 eV. The atoms then move, by 3.8 amu^½ Å in mass-weighted distance, and give 0.58 eV to phonons, so the emission peaks at 1.29 eV. Of that relaxation, 0.10 eV is the correction for the cell's size, mostly for the ions' polarisation beyond it. The motion and its forces are only those within the cell. By the forces that set off that motion, the phonons' mean energy is 24 meV, and so the Huang–Rhys factor is 24. That makes the band 0.28 eV wide at half its height in the cold, and 0.42 eV at 300 K. The two states' parabolas cross 0.72 eV up, which is the classical barrier to capture without light. Any error in HSE06's gap passes into these energies.", "At a charge of −3 at least one starting structure didn't settle, or rearranged the whole cell, and is left out. At a charge of −1 the extra electrons spread widely from each of the search's usual starting structures that settled in PBEsol, whose conduction band lies too low. So four distorted starting structures were relaxed again at a k-point where that band lies 0.22 eV higher. The lowest structure that kept those electrons localised was relaxed in r²SCAN at the usual k-point, and kept them there too.", "At a charge of 0 the electron is loosely trapped. In our tests such ones came out up to 1.1 eV deeper than in HSE06, so that charge's energy and levels aren't settled. That charge may be the lowest in mid-gap, so the energy there isn't settled.", "These numbers aren't settled, and are only for information. The charges that came out stable are +1, 0 and −1. With the Fermi level at the valence-band top, the formation energy came out at 0.72 eV at a charge of 0. A localised carrier's energy is from an orbital of the distorted cell without it, and moves with its band edge from r²SCAN to HSE06. Counted from the valence-band top, the runs put the level (+1/0) at 1.87 eV and the level (0/−1) at 2.26 eV. In mid-gap the formation energy came out at 0.14 eV.", "With the Fermi level less than 1.15 eV above the valence-band top its energy is below zero, so it would form until it had pushed the Fermi level back.", "Only the nearest neighbours are listed, so longer bonds may be left out. HSE06 often makes so wide a gap too narrow, by a few tenths of an eV or, in the widest, by over 2 eV, so levels may lie further from one edge or both than is given, and one just inside the true gap may be missed. The edges' error also passes into the formation energies of charged states, and of those with a shallow or localised carrier."], "on_the_method": {"known_error": "Twenty donors' levels were 0.15 eV from measured ones on average, but the seven deeper than 0.1 eV were 0.4 off and the worst 1.4; formation energies were 0.5 eV off for Schottky and Frenkel pairs, nearly all in halides, and a like calculation of neutral oxygen vacancies was 0.8 eV off."}}, "run_times": {"this_property": ["Our DFT code, r²SCAN single point (16 atoms, 36 k-points): 26 s on 4 vCPUs (Intel Xeon).", "Our DFT code, HSE06 single point with band energies (16 atoms, 36 k-points, bands at 3 k-points): 4.6 min on 16 vCPUs (Intel Xeon).", "Our DFT code, r²SCAN single point with band energies (16 atoms, 54 k-points, bands at 4 k-points): 28 s on 4 vCPUs (Intel Xeon).", "Our DFT code, r²SCAN DFPT Γ-point phonons, permittivity and Born charges with their ground state (16 atoms, 36 k-points, further k-points of its own for the field's response): 2.0 min on 16 vCPUs (AMD EPYC).", "pydefect, finite-size charge corrections, 28 runs: 2 to 4 s each on 4 vCPUs, summing to 64 s.", "Its runs, timed or not, include those on the perfect crystal, and any on an element, but not those behind its hull of competing phases."]}}